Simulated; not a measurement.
{"formula": "UPtSn", "space_group": "F-43m", "property": "optical response and colour of a metal", "method": {"name": "r²SCAN", "program": "dft", "known_error": "In our tests on 21 metals, its reflectance near 633 nm missed the measured one by 4 percentage points in the median, but by 19 to 28 in copper, TiN and AuAl₂, and in an earlier test by 38 in VN."}, "notes": ["The spectrum is that of independent particles, without local fields or spin–orbit coupling. The free electrons' damping isn't calculated, but taken as 0.1 eV. The transitions between bands are smeared by 0.1 eV, and their lifetimes, which would smooth peaks and dips, are left out.", "A reflectance is a flat surface's at normal incidence, and the colour is that of its mirror reflection in daylight. They and ε are means over polarisations. The film is free-standing and has that mean ε, and the sunlight is AM1.5G. The sphere is far smaller than the wavelength, and a value for a range is a mean over photon energy. The dip is the lowest clear local minimum from 390 to 750 nm, and its place is only rough.", "These are the figures of the magnetic order that is given, and can change much with that order. The plasma energy and colour can be far off if the moments are false. Correlation, which makes the electrons of a narrow f band heavier, is left out, so the real plasma energies are probably lower. Its magnetic order, with its orbitals, has less symmetry than the structure, and so adds to any difference between polarisations. Domains, or warmth, would average that part out. r²SCAN misplaces the f levels of uranium, so the transitions from or to them are unreliable.", "The lowest plasmon is taken as the first energy at which ε₁ rises through zero with an ε₂ under 2, or under 5 if that zero is sharp. The strongest peak of energy loss can lie far higher. Over 8 eV ε₁ often grazes zero, so the plasmon can be many eV wide, and another zero could have counted. Its energy hasn't been tested against measurement.", "The remaining notes are on the crystal's structure and ground state.", "A partly filled 5f shell has several states in r²SCAN, and a calculation can end in one that is up to 0.1 eV per atom above the lowest, with another gap and another ranking of the magnetic orders. In our tests, r²SCAN's volumes for metals with moments on uranium ran from 4% too small to 7% too large.", "DFT can miss strong correlation in the 5f bands of uranium, so the real states at the Fermi level may be quite different.", "r²SCAN can give a metal moments that are too large, or that the real one lacks, and can choose the wrong order."], "caution": "The crystal's structure or ground state is in some doubt; see the notes after the results.", "structure": {"cell": {"a": 6.665}, "sites": [["U", "4a", 0, 0, 0], ["Pt", "4c", 0.25, 0.25, 0.25], ["Sn", "4b", 0.5, 0.5, 0.5]], "relaxed_in": "r²SCAN", "starting_structure": "a measured one from the Crystallography Open Database"}, "values": {"unscreened_plasma_energy_of_free_electrons_eV": 0.69, "lowest_plasmon_eV": 14.55, "interband_onset_eV": null, "reflectance_percent": {"450 nm": 37, "550 nm": 44, "633 nm": 48, "650 nm": 49}, "permittivity_at_633_nm": {"ε1": 8.3, "ε2": 20}, "dip_in_reflectance": {"wavelength_nm": 390, "reflectance_percent": 35}, "interband_ε2": {"0.5 eV": 14, "0.75 eV": 24, "1 eV": 19, "1.25 eV": 13, "1.5 eV": 14, "2 eV": 19, "3 eV": 9.7, "5 eV": 15}, "colour_CIELAB": {"L*": 72, "a*": 4, "b*": 8, "C*": 9}, "sunlight_absorbed_by_an_opaque_piece_percent": 56, "daylight_through_a_10_nm_film_percent": 31, "width_of_hyperbolic_range_eV": null, "absorption_of_a_small_sphere_in_water_um2_per_um3": {"400 to 700 nm": 12, "700 to 1350 nm": 3.6}, "mean_interband_ε2_from_800_to_2500_nm": 17}, "ground_state": {"method": "r²SCAN", "program": "dft", "energy_above_hull_meV_per_atom": 0, "magnetic_order": "antiferromagnetic"}, "notes_on_the_results": {"notes": ["With the transitions between bands, the lowest plasmon lies at 14.55 eV, where the mean ε₁ rises through zero and ε₂, with the free electrons' part, is 0.52.", "Up to 8 eV, the mean ε₂ of the transitions between bands has local peaks of 24 at 0.8 eV, 21 at 1.8 eV and 16 at 4.3 eV. It is already over 1 at 0.3 eV, the lowest energy that is looked at, so no onset is given. A clear window, in which it stays under 1 just above the plasmon, is looked for only where the plasmon lies under 5 eV.", "At 633 nm, depending on the polarisation, the reflectance runs from 46 to 53%, a contrast of 7 points.", "Between 0.5 and 5 eV, a small sphere of it in water absorbs with its most prominent peak at 2.36 eV, where its cross-section for each volume is 15 μm² per μm³ and ε is 0.72 + 10i for the polarisation that absorbs most. By 5 eV that cross-section has risen further, to 36. The sphere's plasmon needs ε₁ near −3.5 and a small ε₂.", "From 2.18 eV to 2.32 eV, ε₁ is negative for one polarisation and positive for another. But to count as hyperbolic it has to be larger in size than ε₂ in both, and no such range is 0.05 eV wide. Within that stretch it comes nearest at 2.24 eV, where ε is −0.71 + 15i along c and 6.4 + 13i along b.", "The order of its spins splits polarisations that the structure makes alike, so its contrast between polarisations and any hyperbolic range may owe something to that order, and aren't given as values.", "The remaining notes are on the crystal's structure and ground state.", "The ground state's moments on uranium are the spins alone, without the orbital moments that spin–orbit coupling brings. The real moments on uranium, and their order, may be quite different, and in many such metals they vanish.", "In its magnetic order, a distortion strains the crystal by up to 0.3%, which is averaged out in the structure that is given.", "Spin–orbit coupling takes the ground state's density of states at the Fermi level from 0.31 to 0.00 per eV per atom."]}, "run_times": {"this_property": ["r²SCAN single point with independent-particle optics (12 atoms, 288 k-points, 151 empty bands, spin-polarised): 27 min on 16 vCPUs (AMD EPYC)."]}}